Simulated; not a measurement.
{"material": "amorphous Si₀.₉Ba₀.₁O₁.₉ on 4H-SiC", "family": "amorphous insulators on GaN and silicon carbide", "design": {"channel": "4H-SiC", "host": "Si", "guest": "Ba", "share": 0.1, "nitrogen": 0}, "what": "one periodic stack of amorphous Si₀.₉Ba₀.₁O₁.₉ and 4H-SiC(0001), with two interfaces", "formula": "Ba4C120H24O82Si153", "method": "Quenched from the melt with the learned potential PET-MAD, and partly relaxed in r²SCAN with the channel's inner planes held. The barriers use this stack's line-up, HSE06 edges for the channel, and dielectric-dependent PBE0 edges for the vibrating glass. The channel is two mirrored halves, whose backs are capped with hydrogen and face each other across a gap.", "check_against_measurements": {"summary": "Barriers for holes were compared with 18 photoemission values from three groups, mostly of simple oxides on GaN. A change of insulator within one group's values was 0.63 eV off, against 1.03 eV for predicting no change, but among the metal oxides alone it was hardly better than predicting no change. Barriers for electrons failed the same check (1.6 eV off, no better than no change), and oxynitrides, the interface's own dipole and the other properties are unchecked.", "properties": {"barrier for holes": {"bar": "missed, with an error in a change of 0.63 eV, where 0.5 was allowed and predicting no change gives 1.03", "least_change_taken_as_resolved": "0.65 eV"}}, "failed": {"barrier for electrons": "an error in a change of 1.63 eV, against a bar of 0.50 and 1.60 for predicting no change"}}, "known_limit": "Against 12 measured cases on GaN and SiC, ten of this method's conduction edges were within about 0.8 eV, as often high as low. MgO's was about 3 eV too low, and that of an oxide of Al and Ti 1.5 eV too high. So a change in the barrier for electrons between insulators was no better than predicting none.", "caveats": ["By our own rule, a cell is partly crystallised if its cations' strongest Bragg peak is over half a perfect crystal's. Glassy ones have 0.15 to 0.4 of it, and some lie between.", "The hybrid's gaps of these glasses can miss those of real films by about 2 eV either way. Silica's is 9.9 eV against a measured 8.9 (Afanas'ev and Stesmans, 2000), and MgO's barriers on GaN are 2.3 eV for holes and 0.1 for electrons, against a measured 1.2 and 2.8 (Supardan and colleagues, 2019)."], "against_photoemission": "This very pair wasn't compared. In the check's SiO₂ on 4H-SiC, the insulator's conduction edge over the channel's valence edge is 0.13 eV above one group's measured value, and the barrier for holes is 0.88 eV above one group's measured value. This design may miss by another amount.", "quench_ps": 13.8, "partly_crystallised": false, "strongest_bragg_peak_of_the_cations": 0.197, "barriers_ev": {"electrons": 2.397, "holes": 2.744}, "r2scan_gap_at_one_k_point_ev": 3.02, "largest_force_left_ev_angstrom": 0.085, "structure_from_learned_potential": {"lattice_angstrom": [[9.228, 5.328, 0.0], [-9.228, 5.328, 0.0], [0.0, 0.0, 47.417]], "sites_fractional": [["Si", 0.0025, 0.5036, 0.5767], ["Si", 0.1666, 0.8362, 0.5777], ["Si", 0.0004, 0.0088, 0.5791], ["Si", 0.1626, 0.3324, 0.5785], ["Si", 0.3354, 0.673, 0.5777], ["Si", 0.3386, 0.1767, 0.5794], ["Si", 0.5015, 0.5032, 0.5775], ["Si", 0.6655, 0.8379, 0.5778], ["Si", 0.5021, 0.0034, 0.5774], ["Si", 0.6656, 0.339, 0.5783], ["Si", 0.8375, 0.67, 0.5769], ["Si", 0.8354, 0.1739, 0.5771], ["C", 0.1691, 0.671, 0.5641], ["C", 0.3344, 0.0055, 0.5663], ["C", 0.1693, 0.1696, 0.5652], ["C", 0.3324, 0.5026, 0.5662], ["C", 0.5008, 0.8367, 0.5635], ["C", 0.5012, 0.3378, 0.5636], ["C", 0.6691, 0.6714, 0.5656], ["C", 0.8327, 0.0036, 0.5648], ["C", 0.667, 0.1721, 0.5653], ["C", 0.8339, 0.5019, 0.5643], ["C", 0.0013, 0.8406, 0.565], ["C", 0.0016, 0.3381, 0.5636], ["Si", 0.1673, 0.6673, 0.5246], ["Si", 0.3333, 0.0012, 0.5254], ["Si", 0.1673, 0.1669, 0.5253], ["Si", 0.3327, 0.5, 0.5253], ["Si", 0.5001, 0.8338, 0.5244], ["Si", 0.4999, 0.3338, 0.5246], ["Si", 0.6672, 0.6675, 0.525], ["Si", 0.8332, 0.0003, 0.525], ["Si", 0.6667, 0.1678, 0.525], ["Si", 0.833, 0.4998, 0.5246], ["Si", 0.0003, 0.8352, 0.525], ["Si", 0.0004, 0.3342, 0.5244], ["C", 0.1667, 0.5, 0.5117], ["C", 0.3333, 0.8333, 0.5117], ["C", 0.1667, 1.0, 0.5117], ["C", 0.3333, 0.3333, 0.5117], ["C", 0.5, 0.6667, 0.5117], ["C", 0.5, 0.1667, 0.5117], ["C", 0.6667, 0.5, 0.5117], ["C", 0.8333, 0.8333, 0.5117], ["C", 0.6667, 1.0, 0.5117], ["C", 0.8333, 0.3333, 0.5117], ["C", 0.0, 0.6667, 0.5117], ["C", 0.0, 0.1667, 0.5117], ["Si", 0.1667, 0.5, 0.4717], ["Si", 0.3333, 0.8333, 0.4717], ["Si", 0.1667, 1.0, 0.4717], ["Si", 0.3333, 0.3333, 0.4717], ["Si", 0.5, 0.6667, 0.4717], ["Si", 0.5, 0.1667, 0.4717], ["Si", 0.6667, 0.5, 0.4717], ["Si", 0.8333, 0.8333, 0.4717], ["Si", 0.6667, 1.0, 0.4717], ["Si", 0.8333, 0.3333, 0.4717], ["Si", 0.0, 0.6667, 0.4717], ["Si", 0.0, 0.1667, 0.4717], ["C", 0.1667, 0.6667, 0.4584], ["C", 0.3333, 0.0, 0.4584], ["C", 0.1667, 0.1667, 0.4584], ["C", 0.3333, 0.5, 0.4584], ["C", 0.5, 0.8333, 0.4584], ["C", 0.5, 0.3333, 0.4584], ["C", 0.6667, 0.6667, 0.4584], ["C", 0.8333, 0.0, 0.4584], ["C", 0.6667, 0.1667, 0.4584], ["C", 0.8333, 0.5, 0.4584], ["C", 0.0, 0.8333, 0.4584], ["C", 0.0, 0.3333, 0.4584], ["Si", 0.1667, 0.6667, 0.4186], ["Si", 0.3333, 0.0, 0.4186], ["Si", 0.1667, 0.1667, 0.4186], ["Si", 0.3333, 0.5, 0.4186], ["Si", 0.5, 0.8333, 0.4186], ["Si", 0.5, 0.3333, 0.4186], ["Si", 0.6667, 0.6667, 0.4186], ["Si", 0.8333, 0.0, 0.4186], ["Si", 0.6667, 0.1667, 0.4186], ["Si", 0.8333, 0.5, 0.4186], ["Si", 0.0, 0.8333, 0.4186], ["Si", 0.0, 0.3333, 0.4186], ["C", 1.0, 0.5, 0.4055], ["C", 0.1667, 0.8333, 0.4055], ["C", 0.0, 0.0, 0.4055], ["C", 0.1667, 0.3333, 0.4055], ["C", 0.3333, 0.6667, 0.4055], ["C", 0.3333, 0.1667, 0.4055], ["C", 0.5, 0.5, 0.4055], ["C", 0.6667, 0.8333, 0.4055], ["C", 0.5, 1.0, 0.4055], ["C", 0.6667, 0.3333, 0.4055], ["C", 0.8333, 0.6667, 0.4055], ["C", 0.8333, 0.1667, 0.4055], ["Si", 1.0, 0.5, 0.3655], ["Si", 0.1667, 0.8333, 0.3655], ["Si", 0.0, 0.0, 0.3655], ["Si", 0.1667, 0.3333, 0.3655], ["Si", 0.3333, 0.6667, 0.3655], ["Si", 0.3333, 0.1667, 0.3655], ["Si", 0.5, 0.5, 0.3655], ["Si", 0.6667, 0.8333, 0.3655], ["Si", 0.5, 1.0, 0.3655], ["Si", 0.6667, 0.3333, 0.3655], ["Si", 0.8333, 0.6667, 0.3655], ["Si", 0.8333, 0.1667, 0.3655], ["C", 0.1667, 0.6667, 0.3522], ["C", 0.3333, 0.0, 0.3522], ["C", 0.1667, 0.1667, 0.3522], ["C", 0.3333, 0.5, 0.3522], ["C", 0.5, 0.8333, 0.3522], ["C", 0.5, 0.3333, 0.3522], ["C", 0.6667, 0.6667, 0.3522], ["C", 0.8333, 0.0, 0.3522], ["C", 0.6667, 0.1667, 0.3522], ["C", 0.8333, 0.5, 0.3522], ["C", 0.0, 0.8333, 0.3522], ["C", 0.0, 0.3333, 0.3522], ["H", 0.1667, 0.6667, 0.3297], ["H", 0.3333, 0.0, 0.3297], ["H", 0.1667, 0.1667, 0.3297], ["H", 0.3333, 0.5, 0.3297], ["H", 0.5, 0.8333, 0.3297], ["H", 0.5, 0.3333, 0.3297], ["H", 0.6667, 0.6667, 0.3297], ["H", 0.8333, 0.0, 0.3297], ["H", 0.6667, 0.1667, 0.3297], ["H", 0.8333, 0.5, 0.3297], ["H", 0.0, 0.8333, 0.3297], ["H", 0.0, 0.3333, 0.3297], ["Si", 0.9995, 0.4966, 0.0005], ["Si", 0.1647, 0.827, 0.9978], ["Si", 0.9998, 0.9995, 0.9979], ["Si", 0.1699, 0.3301, 0.0011], ["Si", 0.3325, 0.6645, 0.0022], ["Si", 0.3372, 0.1708, 0.9992], ["Si", 0.4987, 0.5032, 0.0016], ["Si", 0.6586, 0.8402, 0.0002], ["Si", 0.4983, 0.0089, 0.9995], ["Si", 0.6712, 0.3439, 0.0001], ["Si", 0.8299, 0.67, 0.0006], ["Si", 0.8377, 0.1704, 0.9996], ["C", 0.1648, 0.664, 0.0131], ["C", 0.329, 0.9996, 0.0122], ["C", 0.1685, 0.1645, 0.0132], ["C", 0.3321, 0.4987, 0.0147], ["C", 0.4948, 0.8388, 0.0139], ["C", 0.5021, 0.3369, 0.0135], ["C", 0.6641, 0.6732, 0.0133], ["C", 0.8314, 0.0013, 0.0124], ["C", 0.6693, 0.1727, 0.012], ["C", 0.8362, 0.5049, 0.0137], ["C", 0.0009, 0.8327, 0.012], ["C", 0.0027, 0.3329, 0.0137], ["Si", 0.1659, 0.6664, 0.0531], ["Si", 0.3318, 0.9994, 0.0526], ["Si", 0.167, 0.1657, 0.0529], ["Si", 0.3329, 0.4994, 0.0539], ["Si", 0.4993, 0.8349, 0.0534], ["Si", 0.5002, 0.3337, 0.0532], ["Si", 0.6665, 0.6684, 0.0532], ["Si", 0.8331, 0.0002, 0.0526], ["Si", 0.6672, 0.1677, 0.0527], ["Si", 0.834, 0.5009, 0.0533], ["Si", 0.0008, 0.8335, 0.0524], ["Si", 0.0005, 0.333, 0.0533], ["C", 0.1667, 0.5, 0.0663], ["C", 0.3333, 0.8333, 0.0663], ["C", 0.1667, 1.0, 0.0663], ["C", 0.3333, 0.3333, 0.0663], ["C", 0.5, 0.6667, 0.0663], ["C", 0.5, 0.1667, 0.0663], ["C", 0.6667, 0.5, 0.0663], ["C", 0.8333, 0.8333, 0.0663], ["C", 0.6667, 1.0, 0.0663], ["C", 0.8333, 0.3333, 0.0663], ["C", 0.0, 0.6667, 0.0663], ["C", 0.0, 0.1667, 0.0663], ["Si", 0.1667, 0.5, 0.1062], ["Si", 0.3333, 0.8333, 0.1062], ["Si", 0.1667, 1.0, 0.1062], ["Si", 0.3333, 0.3333, 0.1062], ["Si", 0.5, 0.6667, 0.1062], ["Si", 0.5, 0.1667, 0.1062], ["Si", 0.6667, 0.5, 0.1062], ["Si", 0.8333, 0.8333, 0.1062], ["Si", 0.6667, 1.0, 0.1062], ["Si", 0.8333, 0.3333, 0.1062], ["Si", 0.0, 0.6667, 0.1062], ["Si", 0.0, 0.1667, 0.1062], ["C", 0.1667, 0.6667, 0.1195], ["C", 0.3333, 0.0, 0.1195], ["C", 0.1667, 0.1667, 0.1195], ["C", 0.3333, 0.5, 0.1195], ["C", 0.5, 0.8333, 0.1195], ["C", 0.5, 0.3333, 0.1195], ["C", 0.6667, 0.6667, 0.1195], ["C", 0.8333, 0.0, 0.1195], ["C", 0.6667, 0.1667, 0.1195], ["C", 0.8333, 0.5, 0.1195], ["C", 0.0, 0.8333, 0.1195], ["C", 0.0, 0.3333, 0.1195], ["Si", 0.1667, 0.6667, 0.1593], ["Si", 0.3333, 0.0, 0.1593], ["Si", 0.1667, 0.1667, 0.1593], ["Si", 0.3333, 0.5, 0.1593], ["Si", 0.5, 0.8333, 0.1593], ["Si", 0.5, 0.3333, 0.1593], ["Si", 0.6667, 0.6667, 0.1593], ["Si", 0.8333, 0.0, 0.1593], ["Si", 0.6667, 0.1667, 0.1593], ["Si", 0.8333, 0.5, 0.1593], ["Si", 0.0, 0.8333, 0.1593], ["Si", 0.0, 0.3333, 0.1593], ["C", 1.0, 0.5, 0.1725], ["C", 0.1667, 0.8333, 0.1725], ["C", 0.0, 0.0, 0.1725], ["C", 0.1667, 0.3333, 0.1725], ["C", 0.3333, 0.6667, 0.1725], ["C", 0.3333, 0.1667, 0.1725], ["C", 0.5, 0.5, 0.1725], ["C", 0.6667, 0.8333, 0.1725], ["C", 0.5, 1.0, 0.1725], ["C", 0.6667, 0.3333, 0.1725], ["C", 0.8333, 0.6667, 0.1725], ["C", 0.8333, 0.1667, 0.1725], ["Si", 1.0, 0.5, 0.2124], ["Si", 0.1667, 0.8333, 0.2124], ["Si", 0.0, 0.0, 0.2124], ["Si", 0.1667, 0.3333, 0.2124], ["Si", 0.3333, 0.6667, 0.2124], ["Si", 0.3333, 0.1667, 0.2124], ["Si", 0.5, 0.5, 0.2124], ["Si", 0.6667, 0.8333, 0.2124], ["Si", 0.5, 1.0, 0.2124], ["Si", 0.6667, 0.3333, 0.2124], ["Si", 0.8333, 0.6667, 0.2124], ["Si", 0.8333, 0.1667, 0.2124], ["C", 0.1667, 0.6667, 0.2257], ["C", 0.3333, 0.0, 0.2257], ["C", 0.1667, 0.1667, 0.2257], ["C", 0.3333, 0.5, 0.2257], ["C", 0.5, 0.8333, 0.2257], ["C", 0.5, 0.3333, 0.2257], ["C", 0.6667, 0.6667, 0.2257], ["C", 0.8333, 0.0, 0.2257], ["C", 0.6667, 0.1667, 0.2257], ["C", 0.8333, 0.5, 0.2257], ["C", 0.0, 0.8333, 0.2257], ["C", 0.0, 0.3333, 0.2257], ["H", 0.1667, 0.6667, 0.2483], ["H", 0.3333, 0.0, 0.2483], ["H", 0.1667, 0.1667, 0.2483], ["H", 0.3333, 0.5, 0.2483], ["H", 0.5, 0.8333, 0.2483], ["H", 0.5, 0.3333, 0.2483], ["H", 0.6667, 0.6667, 0.2483], ["H", 0.8333, 0.0, 0.2483], ["H", 0.6667, 0.1667, 0.2483], ["H", 0.8333, 0.5, 0.2483], ["H", 0.0, 0.8333, 0.2483], ["H", 0.0, 0.3333, 0.2483], ["O", 0.1335, 0.3076, 0.612], ["O", 0.8424, 0.0502, 0.6537], ["O", 0.9261, 0.7778, 0.8873], ["Si", 0.2388, 0.3096, 0.8304], ["O", 0.6958, 0.4228, 0.768], ["Si", 0.6974, 0.4888, 0.7987], ["O", 0.5291, 0.3892, 0.6603], ["O", 0.5412, 0.1966, 0.9182], ["Si", 0.4719, 0.7649, 0.9466], ["O", 0.0422, 0.4293, 0.7787], ["O", 0.5322, 0.6869, 0.9254], ["O", 0.9124, 0.5452, 0.8693], ["Si", 0.7482, 0.5177, 0.9452], ["O", 0.9939, 0.9969, 0.9648], ["Si", 0.0119, 0.0136, 0.7096], ["O", 0.9891, 0.4742, 0.966], ["Si", 0.681, 0.1938, 0.9034], ["O", 0.3829, 0.8181, 0.9278], ["Si", 0.1382, 0.1429, 0.8825], ["O", 0.2164, 0.3703, 0.7481], ["Si", 0.2823, 0.2786, 0.7331], ["O", 0.3613, 0.7644, 0.7076], ["O", 0.2896, 0.2093, 0.8167], ["O", 0.641, 0.8332, 0.6128], ["O", 0.1456, 0.8117, 0.6118], ["O", 0.3454, 0.6558, 0.9681], ["O", 0.8108, 0.1879, 0.7942], ["Si", 0.5631, 0.2865, 0.7521], ["O", 0.8856, 0.5781, 0.9249], ["O", 0.5094, 0.494, 0.6118], ["O", 0.3392, 0.4196, 0.9206], ["O", 0.3668, 0.357, 0.7048], ["O", 0.8036, 0.6563, 0.9665], ["O", 0.9617, 0.0343, 0.8746], ["Si", 0.6902, 0.1214, 0.7696], ["Si", 0.4298, 0.1093, 0.9432], ["Si", 0.1824, 0.3109, 0.9335], ["O", 0.5586, 0.035, 0.701], ["O", 0.4946, 0.5067, 0.9675], ["O", 0.623, 0.4996, 0.9232], ["Si", 0.9799, 0.1722, 0.6288], ["O", 0.6437, 0.8438, 0.701], ["Si", 0.808, 0.7708, 0.8165], ["O", 0.0001, 0.662, 0.6578], ["O", 0.9607, 0.8642, 0.8329], ["O", 0.0556, 0.981, 0.6804], ["Si", 0.8135, 0.3982, 0.8508], ["Si", 0.4887, 0.4819, 0.6837], ["O", 0.3697, 0.1884, 0.9648], ["Si", 0.5085, 0.591, 0.8186], ["O", 0.0086, 0.5242, 0.6112], ["Si", 0.6876, 0.192, 0.7107], ["O", 0.81, 0.251, 0.6864], ["O", 0.6115, 0.9479, 0.7688], ["Si", 0.1658, 0.4877, 0.7544], ["Ba", 0.8248, 0.9419, 0.9242], ["O", 0.4941, 0.0318, 0.9651], ["O", 0.8535, 0.187, 0.6109], ["Si", 0.2536, 0.7247, 0.7353], ["Si", 0.9031, 0.1717, 0.6785], ["O", 0.6407, 0.5974, 0.7026], ["Si", 0.5107, 0.3556, 0.6268], ["Si", 0.0014, 0.9098, 0.8652], ["O", 0.6114, 0.2863, 0.7196], ["Si", 0.6288, 0.8137, 0.7779], ["O", 0.1499, 0.1082, 0.7321], ["Si", 0.9637, 0.6507, 0.8962], ["O", 0.1398, 0.1621, 0.9163], ["O", 0.0587, 0.3489, 0.925], ["O", 0.8606, 0.6671, 0.6113], ["O", 0.1667, 0.7961, 0.9636], ["O", 0.8328, 0.6543, 0.799], ["O", 0.6247, 0.7189, 0.7509], ["O", 0.3669, 0.2088, 0.6139], ["O", 0.679, 0.0465, 0.9052], ["O", 0.5513, 0.15, 0.7708], ["O", 0.0842, 0.2725, 0.8153], ["Ba", 0.1868, 0.5578, 0.6656], ["O", 0.8121, 0.3205, 0.9223], ["O", 0.7851, 0.8728, 0.7942], ["O", 0.4033, 0.2698, 0.7535], ["O", 0.6639, 0.6865, 0.8368], ["O", 0.4317, 0.5748, 0.669], ["O", 0.8728, 0.8569, 0.7226], ["O", 0.174, 0.0163, 0.8714], ["O", 0.6864, 0.3742, 0.9656], ["O", 0.4865, 0.8518, 0.6585], ["O", 0.3524, 0.4878, 0.8318], ["O", 0.6482, 0.346, 0.6129], ["Si", 0.697, 0.7508, 0.7199], ["O", 0.2851, 0.9929, 0.9266], ["Si", 0.4943, 0.5238, 0.9338], ["Si", 0.5131, 0.8719, 0.6923], ["O", 0.5041, 0.7162, 0.8003], ["O", 0.0404, 0.2808, 0.6586], ["O", 0.3028, 0.6501, 0.761], ["O", 0.5469, 0.4905, 0.799], ["O", 0.2224, 0.8452, 0.7451], ["Si", 0.2344, 0.8255, 0.9313], ["Ba", 0.2169, 0.0012, 0.7838], ["Ba", 0.832, 0.7981, 0.6564], ["O", 0.1324, 0.7281, 0.9055], ["O", 0.5062, 0.9863, 0.6117], ["O", 0.7668, 0.1857, 0.7397], ["O", 0.185, 0.3213, 0.9672], ["O", 0.1202, 0.5509, 0.7264], ["O", 0.2091, 0.2874, 0.8649], ["Si", 0.928, 0.3344, 0.9448], ["O", 0.7103, 0.4112, 0.8269], ["O", 0.9446, 0.1238, 0.7076], ["O", 0.9912, 0.0305, 0.6136], ["O", 0.3554, 0.6983, 0.6126], ["Si", 0.0047, 0.6646, 0.6252], ["Si", 0.5011, 0.8433, 0.6252], ["Si", 0.9689, 0.3178, 0.8051], ["O", 0.6233, 0.8532, 0.966], ["O", 0.7099, 0.2686, 0.8717], ["O", 0.9342, 0.3835, 0.8328], ["O", 0.8557, 0.1888, 0.9649]]}, "structure_after_r2scan": {"lattice_angstrom": [[9.228, 5.328, 0.0], [-9.228, 5.328, 0.0], [0.0, 0.0, 47.417]], "sites_fractional": [["Si", 0.002, 0.5005, 0.5764], ["Si", 0.1659, 0.8326, 0.5778], ["Si", 0.0005, 0.0046, 0.5787], ["Si", 0.1621, 0.3292, 0.5785], ["Si", 0.3345, 0.6692, 0.5774], ["Si", 0.3376, 0.1729, 0.579], ["Si", 0.5011, 0.4999, 0.5777], ["Si", 0.6655, 0.8346, 0.5775], ["Si", 0.5014, 0.9997, 0.5779], ["Si", 0.6655, 0.3356, 0.578], ["Si", 0.8371, 0.667, 0.577], ["Si", 0.8355, 0.1701, 0.5777], ["C", 0.1688, 0.6682, 0.564], ["C", 0.3342, 0.0021, 0.5665], ["C", 0.169, 0.167, 0.565], ["C", 0.3322, 0.4995, 0.5662], ["C", 0.5004, 0.834, 0.5636], ["C", 0.5009, 0.3351, 0.5636], ["C", 0.6687, 0.6683, 0.5656], ["C", 0.8326, 0.0007, 0.5648], ["C", 0.6669, 0.1685, 0.5657], ["C", 0.8335, 0.4992, 0.5642], ["C", 0.001, 0.8374, 0.5649], ["C", 0.0008, 0.3349, 0.5639], ["Si", 0.1674, 0.6669, 0.5246], ["Si", 0.3332, 0.0004, 0.5255], ["Si", 0.1673, 0.1665, 0.5252], ["Si", 0.3325, 0.4993, 0.5254], ["Si", 0.5, 0.8335, 0.5244], ["Si", 0.4999, 0.3334, 0.5246], ["Si", 0.6672, 0.667, 0.5251], ["Si", 0.8331, 0.9998, 0.525], ["Si", 0.6668, 0.1671, 0.5252], ["Si", 0.8328, 0.4992, 0.5246], ["Si", 0.0003, 0.8347, 0.525], ["Si", 0.0002, 0.3337, 0.5246], ["C", 0.1667, 0.5, 0.5117], ["C", 0.3333, 0.8333, 0.5117], ["C", 0.1667, 1.0, 0.5117], ["C", 0.3333, 0.3333, 0.5117], ["C", 0.5, 0.6667, 0.5117], ["C", 0.5, 0.1667, 0.5117], ["C", 0.6667, 0.5, 0.5117], ["C", 0.8333, 0.8333, 0.5117], ["C", 0.6667, 1.0, 0.5117], ["C", 0.8333, 0.3333, 0.5117], ["C", 0.0, 0.6667, 0.5117], ["C", 0.0, 0.1667, 0.5117], ["Si", 0.1667, 0.5, 0.4717], ["Si", 0.3333, 0.8333, 0.4717], ["Si", 0.1667, 1.0, 0.4717], ["Si", 0.3333, 0.3333, 0.4717], ["Si", 0.5, 0.6667, 0.4717], ["Si", 0.5, 0.1667, 0.4717], ["Si", 0.6667, 0.5, 0.4717], ["Si", 0.8333, 0.8333, 0.4717], ["Si", 0.6667, 1.0, 0.4717], ["Si", 0.8333, 0.3333, 0.4717], ["Si", 0.0, 0.6667, 0.4717], ["Si", 0.0, 0.1667, 0.4717], ["C", 0.1667, 0.6667, 0.4584], ["C", 0.3333, 0.0, 0.4584], ["C", 0.1667, 0.1667, 0.4584], ["C", 0.3333, 0.5, 0.4584], ["C", 0.5, 0.8333, 0.4584], ["C", 0.5, 0.3333, 0.4584], ["C", 0.6667, 0.6667, 0.4584], ["C", 0.8333, 0.0, 0.4584], ["C", 0.6667, 0.1667, 0.4584], ["C", 0.8333, 0.5, 0.4584], ["C", 0.0, 0.8333, 0.4584], ["C", 0.0, 0.3333, 0.4584], ["Si", 0.1667, 0.6667, 0.4186], ["Si", 0.3333, 0.0, 0.4186], ["Si", 0.1667, 0.1667, 0.4186], ["Si", 0.3333, 0.5, 0.4186], ["Si", 0.5, 0.8333, 0.4186], ["Si", 0.5, 0.3333, 0.4186], ["Si", 0.6667, 0.6667, 0.4186], ["Si", 0.8333, 0.0, 0.4186], ["Si", 0.6667, 0.1667, 0.4186], ["Si", 0.8333, 0.5, 0.4186], ["Si", 0.0, 0.8333, 0.4186], ["Si", 0.0, 0.3333, 0.4186], ["C", 1.0, 0.5, 0.4055], ["C", 0.1667, 0.8333, 0.4055], ["C", 0.0, 0.0, 0.4055], ["C", 0.1667, 0.3333, 0.4055], ["C", 0.3333, 0.6667, 0.4055], ["C", 0.3333, 0.1667, 0.4055], ["C", 0.5, 0.5, 0.4055], ["C", 0.6667, 0.8333, 0.4055], ["C", 0.5, 1.0, 0.4055], ["C", 0.6667, 0.3333, 0.4055], ["C", 0.8333, 0.6667, 0.4055], ["C", 0.8333, 0.1667, 0.4055], ["Si", 1.0, 0.5, 0.3655], ["Si", 0.1667, 0.8333, 0.3655], ["Si", 0.0, 0.0, 0.3655], ["Si", 0.1667, 0.3333, 0.3655], ["Si", 0.3333, 0.6667, 0.3655], ["Si", 0.3333, 0.1667, 0.3655], ["Si", 0.5, 0.5, 0.3655], ["Si", 0.6667, 0.8333, 0.3655], ["Si", 0.5, 1.0, 0.3655], ["Si", 0.6667, 0.3333, 0.3655], ["Si", 0.8333, 0.6667, 0.3655], ["Si", 0.8333, 0.1667, 0.3655], ["C", 0.1667, 0.6667, 0.3522], ["C", 0.3333, 0.0, 0.3522], ["C", 0.1667, 0.1667, 0.3522], ["C", 0.3333, 0.5, 0.3522], ["C", 0.5, 0.8333, 0.3522], ["C", 0.5, 0.3333, 0.3522], ["C", 0.6667, 0.6667, 0.3522], ["C", 0.8333, 0.0, 0.3522], ["C", 0.6667, 0.1667, 0.3522], ["C", 0.8333, 0.5, 0.3522], ["C", 0.0, 0.8333, 0.3522], ["C", 0.0, 0.3333, 0.3522], ["H", 0.1667, 0.6667, 0.3297], ["H", 0.3333, 0.0, 0.3297], ["H", 0.1667, 0.1667, 0.3297], ["H", 0.3333, 0.5, 0.3297], ["H", 0.5, 0.8333, 0.3297], ["H", 0.5, 0.3333, 0.3297], ["H", 0.6667, 0.6667, 0.3297], ["H", 0.8333, 0.0, 0.3297], ["H", 0.6667, 0.1667, 0.3297], ["H", 0.8333, 0.5, 0.3297], ["H", 0.0, 0.8333, 0.3297], ["H", 0.0, 0.3333, 0.3297], ["Si", 0.9987, 0.4933, 0.0003], ["Si", 0.1637, 0.8242, 0.9981], ["Si", 0.9988, 0.9963, 0.9982], ["Si", 0.169, 0.3275, 0.0013], ["Si", 0.332, 0.6621, 0.0022], ["Si", 0.3364, 0.1676, 0.9993], ["Si", 0.4975, 0.5, 0.0016], ["Si", 0.658, 0.8367, 0.0002], ["Si", 0.4971, 0.0046, 0.9998], ["Si", 0.6697, 0.3401, 0.0002], ["Si", 0.8297, 0.6669, 0.0004], ["Si", 0.8371, 0.1668, 0.0], ["C", 0.1642, 0.6613, 0.013], ["C", 0.3283, 0.9968, 0.0123], ["C", 0.1676, 0.162, 0.0131], ["C", 0.3315, 0.4966, 0.0146], ["C", 0.4947, 0.836, 0.014], ["C", 0.5011, 0.3343, 0.0135], ["C", 0.664, 0.6702, 0.013], ["C", 0.8305, 0.998, 0.0125], ["C", 0.6683, 0.1696, 0.012], ["C", 0.8356, 0.5021, 0.0135], ["C", 1.0, 0.8298, 0.012], ["C", 0.0023, 0.3305, 0.0139], ["Si", 0.1657, 0.6657, 0.053], ["Si", 0.3315, 0.9989, 0.0526], ["Si", 0.1669, 0.1652, 0.0528], ["Si", 0.3327, 0.4989, 0.0538], ["Si", 0.4991, 0.8344, 0.0534], ["Si", 0.5, 0.3333, 0.0532], ["Si", 0.6664, 0.6679, 0.0531], ["Si", 0.8328, 0.9995, 0.0526], ["Si", 0.667, 0.1672, 0.0526], ["Si", 0.834, 0.5006, 0.0532], ["Si", 0.0005, 0.8328, 0.0524], ["Si", 0.0006, 0.3327, 0.0533], ["C", 0.1667, 0.5, 0.0663], ["C", 0.3333, 0.8333, 0.0663], ["C", 0.1667, 1.0, 0.0663], ["C", 0.3333, 0.3333, 0.0663], ["C", 0.5, 0.6667, 0.0663], ["C", 0.5, 0.1667, 0.0663], ["C", 0.6667, 0.5, 0.0663], ["C", 0.8333, 0.8333, 0.0663], ["C", 0.6667, 1.0, 0.0663], ["C", 0.8333, 0.3333, 0.0663], ["C", 0.0, 0.6667, 0.0663], ["C", 0.0, 0.1667, 0.0663], ["Si", 0.1667, 0.5, 0.1062], ["Si", 0.3333, 0.8333, 0.1062], ["Si", 0.1667, 1.0, 0.1062], ["Si", 0.3333, 0.3333, 0.1062], ["Si", 0.5, 0.6667, 0.1062], ["Si", 0.5, 0.1667, 0.1062], ["Si", 0.6667, 0.5, 0.1062], ["Si", 0.8333, 0.8333, 0.1062], ["Si", 0.6667, 1.0, 0.1062], ["Si", 0.8333, 0.3333, 0.1062], ["Si", 0.0, 0.6667, 0.1062], ["Si", 0.0, 0.1667, 0.1062], ["C", 0.1667, 0.6667, 0.1195], ["C", 0.3333, 0.0, 0.1195], ["C", 0.1667, 0.1667, 0.1195], ["C", 0.3333, 0.5, 0.1195], ["C", 0.5, 0.8333, 0.1195], ["C", 0.5, 0.3333, 0.1195], ["C", 0.6667, 0.6667, 0.1195], ["C", 0.8333, 0.0, 0.1195], ["C", 0.6667, 0.1667, 0.1195], ["C", 0.8333, 0.5, 0.1195], ["C", 0.0, 0.8333, 0.1195], ["C", 0.0, 0.3333, 0.1195], ["Si", 0.1667, 0.6667, 0.1593], ["Si", 0.3333, 0.0, 0.1593], ["Si", 0.1667, 0.1667, 0.1593], ["Si", 0.3333, 0.5, 0.1593], ["Si", 0.5, 0.8333, 0.1593], ["Si", 0.5, 0.3333, 0.1593], ["Si", 0.6667, 0.6667, 0.1593], ["Si", 0.8333, 0.0, 0.1593], ["Si", 0.6667, 0.1667, 0.1593], ["Si", 0.8333, 0.5, 0.1593], ["Si", 0.0, 0.8333, 0.1593], ["Si", 0.0, 0.3333, 0.1593], ["C", 1.0, 0.5, 0.1725], ["C", 0.1667, 0.8333, 0.1725], ["C", 0.0, 0.0, 0.1725], ["C", 0.1667, 0.3333, 0.1725], ["C", 0.3333, 0.6667, 0.1725], ["C", 0.3333, 0.1667, 0.1725], ["C", 0.5, 0.5, 0.1725], ["C", 0.6667, 0.8333, 0.1725], ["C", 0.5, 1.0, 0.1725], ["C", 0.6667, 0.3333, 0.1725], ["C", 0.8333, 0.6667, 0.1725], ["C", 0.8333, 0.1667, 0.1725], ["Si", 1.0, 0.5, 0.2124], ["Si", 0.1667, 0.8333, 0.2124], ["Si", 0.0, 0.0, 0.2124], ["Si", 0.1667, 0.3333, 0.2124], ["Si", 0.3333, 0.6667, 0.2124], ["Si", 0.3333, 0.1667, 0.2124], ["Si", 0.5, 0.5, 0.2124], ["Si", 0.6667, 0.8333, 0.2124], ["Si", 0.5, 1.0, 0.2124], ["Si", 0.6667, 0.3333, 0.2124], ["Si", 0.8333, 0.6667, 0.2124], ["Si", 0.8333, 0.1667, 0.2124], ["C", 0.1667, 0.6667, 0.2257], ["C", 0.3333, 0.0, 0.2257], ["C", 0.1667, 0.1667, 0.2257], ["C", 0.3333, 0.5, 0.2257], ["C", 0.5, 0.8333, 0.2257], ["C", 0.5, 0.3333, 0.2257], ["C", 0.6667, 0.6667, 0.2257], ["C", 0.8333, 0.0, 0.2257], ["C", 0.6667, 0.1667, 0.2257], ["C", 0.8333, 0.5, 0.2257], ["C", 0.0, 0.8333, 0.2257], ["C", 0.0, 0.3333, 0.2257], ["H", 0.1667, 0.6667, 0.2483], ["H", 0.3333, 0.0, 0.2483], ["H", 0.1667, 0.1667, 0.2483], ["H", 0.3333, 0.5, 0.2483], ["H", 0.5, 0.8333, 0.2483], ["H", 0.5, 0.3333, 0.2483], ["H", 0.6667, 0.6667, 0.2483], ["H", 0.8333, 0.0, 0.2483], ["H", 0.6667, 0.1667, 0.2483], ["H", 0.8333, 0.5, 0.2483], ["H", 0.0, 0.8333, 0.2483], ["H", 0.0, 0.3333, 0.2483], ["O", 0.1326, 0.3026, 0.6122], ["O", 0.8456, 0.0347, 0.654], ["O", 0.9133, 0.7467, 0.8856], ["Si", 0.2453, 0.2767, 0.8317], ["O", 0.7063, 0.3996, 0.7685], ["Si", 0.7098, 0.4622, 0.7997], ["O", 0.5274, 0.3744, 0.66], ["O", 0.5397, 0.1828, 0.9182], ["Si", 0.4709, 0.7624, 0.9463], ["O", 0.054, 0.4012, 0.7806], ["O", 0.5246, 0.6782, 0.9251], ["O", 0.9206, 0.5181, 0.8699], ["Si", 0.7449, 0.5103, 0.9453], ["O", 0.9928, 0.9904, 0.9651], ["Si", 0.0167, 0.9851, 0.7101], ["O", 0.9874, 0.4668, 0.9658], ["Si", 0.6781, 0.1719, 0.9047], ["O", 0.3779, 0.8102, 0.9273], ["Si", 0.1331, 0.1188, 0.8843], ["O", 0.22, 0.3358, 0.7491], ["Si", 0.2872, 0.2453, 0.7341], ["O", 0.3591, 0.7391, 0.7076], ["O", 0.2995, 0.1767, 0.8191], ["O", 0.6408, 0.8275, 0.6125], ["O", 0.1443, 0.8062, 0.6119], ["O", 0.3456, 0.6545, 0.9681], ["O", 0.8204, 0.1586, 0.7949], ["Si", 0.5719, 0.2616, 0.7535], ["O", 0.8771, 0.5558, 0.9243], ["O", 0.5084, 0.4877, 0.6122], ["O", 0.3376, 0.4054, 0.9205], ["O", 0.3731, 0.3227, 0.7059], ["O", 0.8057, 0.6518, 0.9659], ["O", 0.9571, 0.0111, 0.8754], ["Si", 0.6944, 0.0901, 0.7715], ["Si", 0.4272, 0.1001, 0.9434], ["Si", 0.1801, 0.3009, 0.9337], ["O", 0.5597, 0.0088, 0.7013], ["O", 0.4934, 0.502, 0.9675], ["O", 0.6221, 0.497, 0.9232], ["Si", 0.9817, 0.1617, 0.6288], ["O", 0.6433, 0.8185, 0.7012], ["Si", 0.8136, 0.7444, 0.8171], ["O", 0.9979, 0.6509, 0.6578], ["O", 0.9655, 0.8479, 0.833], ["O", 0.0573, 0.9529, 0.6806], ["Si", 0.8234, 0.3684, 0.8519], ["Si", 0.4846, 0.4561, 0.6851], ["O", 0.3694, 0.1817, 0.9647], ["Si", 0.5155, 0.5581, 0.82], ["O", 0.0083, 0.5189, 0.611], ["Si", 0.6918, 0.1611, 0.7121], ["O", 0.8175, 0.2272, 0.6886], ["O", 0.6052, 0.9163, 0.7728], ["Si", 0.1723, 0.4553, 0.7553], ["Ba", 0.8223, 0.9187, 0.9253], ["O", 0.4903, 0.0217, 0.9651], ["O", 0.8541, 0.1776, 0.6116], ["Si", 0.2539, 0.6901, 0.7358], ["Si", 0.9119, 0.1507, 0.6795], ["O", 0.6388, 0.5715, 0.7032], ["Si", 0.5088, 0.347, 0.6264], ["Si", 0.9976, 0.8872, 0.8658], ["O", 0.6199, 0.2581, 0.7213], ["Si", 0.6262, 0.781, 0.7791], ["O", 0.1555, 0.0752, 0.7327], ["Si", 0.9596, 0.6278, 0.896], ["O", 0.1334, 0.1479, 0.9176], ["O", 0.0596, 0.3426, 0.925], ["O", 0.8609, 0.6626, 0.6114], ["O", 0.1629, 0.791, 0.9637], ["O", 0.8433, 0.6285, 0.8007], ["O", 0.6229, 0.6942, 0.751], ["O", 0.3648, 0.2022, 0.6135], ["O", 0.6707, 0.0222, 0.9082], ["O", 0.5611, 0.1272, 0.7728], ["O", 0.0924, 0.2368, 0.8155], ["Ba", 0.1831, 0.5417, 0.6642], ["O", 0.8096, 0.3016, 0.9225], ["O", 0.7843, 0.8397, 0.7944], ["O", 0.4095, 0.2393, 0.7548], ["O", 0.6708, 0.658, 0.8377], ["O", 0.4182, 0.5463, 0.6729], ["O", 0.8722, 0.8303, 0.7226], ["O", 0.168, 0.9904, 0.874], ["O", 0.6837, 0.3676, 0.9655], ["O", 0.4869, 0.8296, 0.6586], ["O", 0.3602, 0.4539, 0.833], ["O", 0.6472, 0.3402, 0.6126], ["Si", 0.6964, 0.7253, 0.7202], ["O", 0.2817, 0.9854, 0.9266], ["Si", 0.4906, 0.517, 0.9339], ["Si", 0.5115, 0.8451, 0.6924], ["O", 0.504, 0.6783, 0.8013], ["O", 0.0469, 0.2625, 0.6595], ["O", 0.3112, 0.6185, 0.7606], ["O", 0.5576, 0.4606, 0.8004], ["O", 0.217, 0.8052, 0.7468], ["Si", 0.23, 0.8176, 0.9316], ["Ba", 0.2404, 0.9741, 0.7857], ["Ba", 0.8271, 0.7807, 0.6568], ["O", 0.1265, 0.7173, 0.9062], ["O", 0.504, 0.9787, 0.6124], ["O", 0.7654, 0.1427, 0.7408], ["O", 0.185, 0.317, 0.9673], ["O", 0.1224, 0.5162, 0.7275], ["O", 0.2092, 0.2598, 0.8658], ["Si", 0.9283, 0.3254, 0.9451], ["O", 0.7249, 0.3805, 0.8268], ["O", 0.9546, 0.0998, 0.708], ["O", 0.9942, 0.0233, 0.6133], ["O", 0.354, 0.6914, 0.6124], ["Si", 0.0048, 0.6591, 0.6251], ["Si", 0.5003, 0.8351, 0.625], ["Si", 0.9785, 0.2864, 0.8065], ["O", 0.6225, 0.8472, 0.9658], ["O", 0.7138, 0.239, 0.8722], ["O", 0.9446, 0.3493, 0.8347], ["O", 0.8583, 0.1816, 0.9654]]}, "definitions": "The barrier for holes is the channel's valence edge less the insulator's, and that for electrons is the insulator's conduction edge less the channel's. By our own rule, the glass's valence edge passes over one filled level for every 20 anions, which in oxides usually puts it 0.2 to 0.7 eV under the highest, and with nitrogen can put it further. Its conduction edge passes over up to as many empty levels that are spread over fewer than ten atoms.", "run_times": ["r²SCAN and HSE06 on the channel's crystal (8 atoms): 8 s on 16 vCPUs (Intel Xeon).", "melt, quench and vibrations of the glass with PET-MAD, 6 runs (113 atoms): 2,093 to 2,197 s each on 4 vCPUs (AMD EPYC).", "r²SCAN relaxation of the glass in the DFT code, 6 runs (113 atoms): 228 to 357 s each on 16 vCPUs (AMD EPYC, Intel Xeon).", "levels of the glass in the DFT code, once with HSE06 and twice with dielectric-dependent PBE0, 6 runs (113 atoms): 229 to 503 s each on 16 vCPUs (AMD EPYC, Intel Xeon).", "melt and quench of the insulator on the channel with PET-MAD, 10 runs (287 atoms): 700 to 5,873 s each on 16 vCPUs (AMD EPYC, Intel Xeon).", "r²SCAN relaxation of the stack in the DFT code, 10 runs (383 atoms): 205 to 491 s each on 16 vCPUs (Intel Xeon)."]}